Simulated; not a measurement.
{"property": "capture of carriers at a defect's level", "host": "rutile SnO₂", "formula": "SnO2", "space_group": "P4_2/mnm", "defect": "N on a site of O", "symbol": "N_O", "level": "(+4/+3)", "method": "Every value is calculated by DFT, and not measured, in our plane-wave PAW DFT code. Each is under its method's name: the screened hybrid HSE06; DD-r²SCAN, which is r²SCAN with a share of 1/ε∞ = 0.243 of unscreened exact exchange; the middle-range hybrid HISS; or plain r²SCAN, whose gap is too narrow. The cell has 120 sites, on r²SCAN's lattice, with one mean-value k-point and smooth cutoffs centred on 510 eV (HSE06 and HISS) and 540 eV (DD-r²SCAN and r²SCAN). Each charge's start came from a search of many sites, shapes and spins in r²SCAN and HSE06, on an earlier build. HSE06 relaxed those starts. To find two states that a downhill path joins, one charge's structure is then given the other charge and relaxed. Each method relaxed both states at those spins, and followed each along the line through the minima, with closed shells kept unpolarised. Lower electronic states were searched for at both minima's structures, and not at the other points. The points take a looser SCF tolerance than the default, which moved a test's energy by under 0.2 meV. Where the carrier leaves its orbital on the defect, the difference of the two curves is extended as a straight line. Levels have Kumagai and Oba's correction (Phys. Rev. B 89, 195205), and count from that method's own band edges. The ions beyond the cell are added, as a second vibration that a point charge displaces, to the relaxation energies, Huang–Rhys factors, light, barriers and cross-sections. Cross-sections follow Alkauskas, Yan and Van de Walle (Phys. Rev. B 90, 075202), on each method's anharmonic curves. All take HSE06's electron–phonon coupling with the bands within 26 meV of the edge, uncorrected for the cell's charge, and a point charge's Sommerfeld factor at HSE06's harmonic mean mass. That analysis is by our own code. There is no spin–orbit coupling, dispersion term, vibrational entropy or narrowing of the gap by vibrations.", "lab_check": {"result": "This kind missed most of the marks that were set before it was compared with measurements. Only its levels passed. The figures are HSE06's, mostly for Si, Ge and GaN, and no gate oxide or silicon nitride was checked.", "levels": "Passed in HSE06 and DD-r²SCAN, and missed in the other two. 55 of 57 were found, and missed by 0.13 eV on average (10% of the gap), and by up to 0.67. DD-r²SCAN's missed by 0.13, HISS's by 0.18 and r²SCAN's by 0.28. Differences within a host missed by 0.14 eV, which is 90% of their mean size, though those over 0.2 eV had the right sign in 93% of pairs. The only three in oxides (Ga₂O₃ and ZnO) were all about 0.4 eV too shallow (34 to 71% of their depth). HSE06's gaps of GaN and AlN are 8% too narrow, and the other hybrids' 5 to 16% too wide. Oxides' gaps may be further off.", "relaxation_energies": "Missed. 20 were too large by 0.17 eV on average (53% of the measured mean), as an offset and not a factor, and the other hybrids' were larger still. In GaN about 0.07 eV of that comes from how the measured ones are defined. Changes within a host were good to 28%, and those over 0.1 eV had the right sign in 96% of pairs. Ten phonon energies were 37% too low, largely as they leave out the ions beyond the cell.", "light": "Missed. All 16 energies were too low, by 0.45 eV on average (17%; DD-r²SCAN's missed by 12% and HISS's by 11%) and by up to 1.3 in ZnO, though changes over 0.2 eV within a host all had the right sign. Ten widths in GaN were within 11% on average, but their order was unreliable.", "cross_sections": "Missed badly. 30 of 44 got a value. The 16 that release under three times their relaxation energy were off by a median factor of 10, and by up to 10⁵. The other 14 were off by a median factor of about 6,000, and by up to 10¹⁰ or more, nearly all too low, as were all 7 at attractive centres.", "barriers": "Missed. The cross-sections' own had a value for only 11, which missed by 0.02 eV on average, or as much as their size. Of the 16 classical barriers on the curves, 8 were under 0.1 eV, and the rest were 0.12 to 2.3 eV. So a high barrier or a small cross-section here doesn't show that the real capture is slow."}, "known_error": "A random sample, of 69 levels of 25 defects, was repeated in HSE06 in a cell about twice as large, at one k-point. In gaps over 2 eV the levels moved by 0.3% of the gap on average, the relaxation energies by 1.5% of their mean and the barriers by 5% of theirs. In narrower gaps those were 1.3%, 7% and 27%, the last mostly in a few cases. Cross-sections typically moved under twofold, but at worst by over 10⁵ (in Ge). By the later, fuller set of those repeats, about one in nine distances between the minima, and one in seven Huang–Rhys factors, moved by 10% or more. Searching 26 crossings in all coordinates changed their barriers by about 20% of their mean, and lowered 5 by over 0.1 eV. In a small cell, VASP's HSE06 repeated 172 sums of the two relaxation energies to 0.3% of their mean in the wider gaps, and to 0.5% in the narrower. In one more it ended in another electronic state, and was 55% higher. A barrier that rests on an extended curve is rough. Searching 61 defects again, with three times the random moves, found a lower state at 7 of their 183 stable charges (4%).", "definitions": "Q is the mass-weighted distance along the straight line from the higher charge's minimum (x = 0) to the lower's (x = 1). A charge's relaxation energy is its energy at the other's structure above its own minimum. Its phonon energy is from the cell's curvature along Q about that minimum, and its Huang–Rhys factor counts the phonons in its relaxation. A barrier on the curves is the least classical energy at which the two states meet, with the carrier at its band's edge. Tunnelling or a crossing off the line can make a real activation energy far lower, and a repulsive centre's field adds to it. Marcus's is (released − λ)²/4λ, for the mean relaxation energy λ, where the two are within twofold. A capture is inverted if it releases more than the final charge's relaxation energy. Light's energies are vertical ones, between the level and that band's edge. They're given where they lie in the gap and both charges keep the carrier on the defect, and don't show that it glows. A width is at half height, for a Gaussian. It takes one vibration along the line for all those in the cell, and so is narrower than they would give wherever soft and stiff ones both take part. A cross-section is for direct capture by many phonons alone, into one final structure, and is the coefficient over √(3kT/m), with the density-of-states mass. It leaves out capture through excited or hydrogen-like states, other vibrations, Auger capture and light, so a real one can be far larger. The carrier is taken to be in its band, though many oxides trap holes by themselves. A host's atom between the sites, with an empty site beside it, has sometimes just swung aside by about 1 Å, with its bonds whole. A small v is a vacancy.", "band_gap_eV": {"HSE06": 2.86, "DD-r²SCAN": 3.99, "HISS": 4.05, "r²SCAN": 1.78}, "level_above_valence_band_eV": {"HSE06": 2.26, "DD-r²SCAN": 2.85, "HISS": 3.07, "r²SCAN": 1.27}, "distance_between_the_minima_u½Å": {"HSE06": 2.72, "DD-r²SCAN": 3.23, "HISS": 3.43, "r²SCAN": 2.22}, "longest_move_of_an_atom_Å": {"HSE06": 0.15, "DD-r²SCAN": 0.18, "HISS": 0.2, "r²SCAN": 0.12}, "part_of_each_relaxation_energy_from_ions_beyond_the_cell_eV": 0.28, "states": [{"charge": 4, "net_spin_μB": 1, "structure_in_HSE06": "One N lies between the sites, with 2 O at 1.34 to 1.36 Å and 1 Sn at 2.42 Å. A 3-fold site of O is empty, 1.85 Å from the N.", "relaxation_energy_eV": {"HSE06": 0.82, "DD-r²SCAN": 1.09, "HISS": 1.2, "r²SCAN": 0.63}, "phonon_energy_meV": {"HSE06": 24, "DD-r²SCAN": 25, "HISS": 25, "r²SCAN": 24}, "Huang_Rhys_factor": {"HSE06": 26.0, "DD-r²SCAN": 36.0, "HISS": 40.0, "r²SCAN": 18.0}}, {"charge": 3, "net_spin_μB": 2, "structure_in_HSE06": "One N lies between the sites, with 2 O at 1.34 to 1.35 Å and 1 Sn at 2.34 Å. A 3-fold site of O is empty, 1.94 Å from the N.", "relaxation_is_a_rough_one_from_an_extended_curve_in": "HSE06, DD-r²SCAN, HISS and r²SCAN", "relaxation_energy_eV": {"HSE06": 0.66, "DD-r²SCAN": 0.78, "HISS": 0.88, "r²SCAN": 0.41}, "phonon_energy_meV": {"HSE06": 17, "DD-r²SCAN": 22, "HISS": 24, "r²SCAN": 14}, "Huang_Rhys_factor": {"HSE06": 26.0, "DD-r²SCAN": 26.0, "HISS": 29.0, "r²SCAN": 13.0}}], "electron_capture": {"reaction": "N_O(+4) + e⁻ → N_O(+3)", "centre": "attractive", "energy_released_eV": {"HSE06": 0.61, "DD-r²SCAN": 1.14, "HISS": 0.98, "r²SCAN": 0.51}, "barrier_rests_on_an_extended_curve_in": "HSE06, DD-r²SCAN, HISS and r²SCAN", "barrier_on_the_curves_eV": {"HSE06": 0.0, "DD-r²SCAN": 0.05, "HISS": 0.0, "r²SCAN": 0.01}, "Marcus's_barrier_eV": {"HSE06": 0.01, "DD-r²SCAN": 0.01, "HISS": 0.0, "r²SCAN": 0.0}, "absorbed_light_that_frees_the_carrier_eV": {"HSE06": 1.43, "DD-r²SCAN": 2.23, "HISS": 2.18, "r²SCAN": 1.14}, "no_cross_section": "No usable electron–phonon coupling was obtained."}, "hole_capture": {"reaction": "N_O(+3) + h⁺ → N_O(+4)", "centre": "repulsive", "energy_released_eV": {"HSE06": 2.26, "DD-r²SCAN": 2.85, "HISS": 3.07, "r²SCAN": 1.27}, "barrier_on_the_curves_eV": {"r²SCAN": 0.08}, "Marcus's_barrier_eV": {"HSE06": 0.78, "DD-r²SCAN": 0.98, "HISS": 0.99, "r²SCAN": 0.27}, "emitted_light_eV": {"HSE06": 1.43, "DD-r²SCAN": 1.76, "HISS": 1.87, "r²SCAN": 0.64}, "its_width_at_0_K_eV": {"HSE06": 0.48, "DD-r²SCAN": 0.51, "HISS": 0.52, "r²SCAN": 0.45}, "doubts_on_the_cross_section": "The coupling along the line is very weak, as it is where symmetry forbids it, so other vibrations, or a band just past the edge, may carry the capture. A point charge overstates the repulsion of so heavy or weakly screened a carrier.", "direct_multiphonon_cross_section_at_300_K_cm²": {"HSE06": "under 1e-24", "DD-r²SCAN": "under 1e-24", "HISS": "under 1e-24", "r²SCAN": "under 1e-24"}, "in_HSE06": {"coupling_eV_per_u½Å": 0.0025, "coupling_taken_at": "N_O(+3)", "Sommerfeld_factor_at_300_K": 1e-08}}, "agreement_between_methods": {"the_level_lies": {"in the gap's upper half": "HSE06, DD-r²SCAN, HISS and r²SCAN"}, "the_lower_barrier_on_the_curves_is": {"the electron's": "HSE06, DD-r²SCAN, HISS and r²SCAN"}, "the_electron's_capture_is": {"not inverted": "HSE06", "inverted": "DD-r²SCAN, HISS and r²SCAN"}, "the_hole's_capture_is": {"inverted": "HSE06, DD-r²SCAN, HISS and r²SCAN"}, "range_of_λ_among_the_hybrids_as_percent_of_its_mean": 33}, "atoms_in_HSE06": {"orbital_that_takes_the_carrier": "By Löwdin's projections at x = 0.75 and one k-point, which can make like atoms differ, it has 18% on Sn1 (mostly s), 11% on Sn2 (mostly s) and 6% on O3 (mostly p), and 20% on the half of the atoms that is furthest from the defect.", "bonds_and_near_distances_that_change_most_Å_from_+4_to_+3": ["Sn5–O3 2.224 → 2.105", "O2–Sn3 2.377 → 2.482", "Sn3–N1 2.419 → 2.343", "O1–Sn4 2.338 → 2.402", "Sn1–O3 2.010 → 2.060", "Sn1–O6 1.959 → 2.007"], "columns": "atom | place at x = 0, in Å from the defect's middle | move to x = 1, in Å | moments at x = 0 and 1, in μB | Bader charges likewise", "nearest_atoms": ["N1 | -0.83 0.23 0.33 | -0.10 -0.05 0.04 | 0.57 0.58 | 0.20 0.19", "O1 | -1.66 1.21 -0.07 | -0.06 -0.03 0.02 | 0.11 0.12 | -0.82 -0.82", "O2 | -1.55 -0.57 1.17 | -0.07 0.02 0.10 | 0.17 0.20 | -0.83 -0.81", "Sn1 | 1.89 0.85 -2.08 | -0.07 -0.08 0.09 | 0.00 0.21 | 2.57 2.31", "Sn2 | 1.92 0.85 1.42 | -0.03 -0.04 -0.07 | 0.00 0.14 | 2.58 2.44", "Sn3 | -0.70 -2.05 -0.48 | 0.06 0.07 -0.02 | 0.02 0.08 | 2.55 2.50", "O3 | 2.60 1.56 -0.34 | 0.08 0.09 0.00 | 0.00 0.07 | -1.27 -1.28", "O4 | 0.42 2.22 1.29 | -0.03 -0.01 -0.01 | 0.03 0.04 | -1.28 -1.28", "O5 | -1.55 -0.85 -1.92 | 0.00 0.01 -0.03 | 0.03 0.04 | -1.28 -1.28", "Sn4 | -0.46 3.20 -0.30 | -0.01 0.01 0.00 | 0.01 0.02 | 2.62 2.60", "O6 | 2.74 1.69 -3.64 | -0.04 -0.03 0.08 | 0.00 0.00 | -1.30 -1.31", "Sn5 | 4.18 3.12 -0.33 | 0.00 0.00 0.00 | 0.00 0.02 | 2.63 2.62"]}, "curves_in_HSE06": {"columns": "x | Q in u½Å | the cell's energy in eV above its own minimum, of N_O(+4) | of N_O(+3). Brackets mark a point that the curve leaves out, as one charge's electrons are changing their state there or before it, and a dash one that wasn't obtained.", "points": ["-2.25 | -6.14 | 2.603 | (2.783)", "-1.65 | -4.50 | 1.400 | (1.591)", "-1.08 | -2.93 | 0.597 | (0.787)", "-0.51 | -1.40 | 0.137 | (0.304)", "0.00 | 0.00 | 0.000 | (0.098)", "0.25 | 0.68 | 0.033 | (0.057)", "0.50 | 1.36 | 0.133 | (0.033)", "0.75 | 2.04 | 0.302 | 0.011", "1.00 | 2.72 | 0.541 | 0.000", "1.96 | 5.35 | 2.129 | 0.381", "2.18 | 5.93 | 2.629 | 0.608", "2.69 | 7.33 | 4.037 | 1.412", "3.21 | 8.74 | (5.714) | 2.610"]}, "host_crystal": {"primitive_cell_Å": ["0.0000 0.0000 3.2007", "4.7596 0.0000 0.0000", "0.0000 4.7596 0.0000"], "supercell_matrix": [[-2, 2, -1], [2, -1, -2], [-2, -2, 1]], "nearest_image_Å": 12.4, "means_over_directions_in_r²SCAN": {"optical_permittivity": 4.12, "static_permittivity": 11.2, "mean_longitudinal_optical_phonon_meV": 79}, "masses_of_one_band_and_valley_in_HSE06": {"electron": {"density_of_states": 0.23, "harmonic_mean": 0.23}, "hole": {"density_of_states": 1.4, "harmonic_mean": 1.4}}}, "notes_on_the_results": {"notes_with_values_in_HSE06_unless_they_name_another_method": ["In N_O(+4), N has left its site.", "The search for starts, in HSE06 or r²SCAN, met a state well under its own lowest N_O(+4), at this charge or another, in which the host had rearranged further or another defect had formed. That state wasn't taken as a start.", "This N_O(+3) lies 1.20 eV above the lowest that was found at that charge, and so is metastable. The level between the two charges' lowest states is at 1.05 eV from the valence band's edge.", "In N_O(+3), N has left its site.", "N_O(+3) is never the lowest charge (a negative U), by at least 0.26 eV: +4 and 0 are equal at 0.79 eV from the valence band's edge."]}, "run_times": ["HSE06 relaxation and search for lower electronic states in our DFT code, 4 runs (120 atoms): 18 to 35 s each on one H100.", "HSE06 in our DFT code: both charges' relaxations, the points of both curves, and the searches for lower electronic states (120 atoms): 162 s on one H100.", "HSE06 relaxation of the perfect supercell, and band edges in the primitive cell, in our DFT code (120 atoms): 16 s on one H200.", "HSE06 electron–phonon couplings with the band edges in our DFT code (120 atoms): 65 s on one H100.", "DD-r²SCAN in our DFT code: both charges' relaxations, the points of both curves, and the searches for lower electronic states (120 atoms): 220 s on one H100.", "DD-r²SCAN relaxation of the perfect supercell, and band edges in the primitive cell, in our DFT code (120 atoms): 12 s on one H200.", "HISS in our DFT code: both charges' relaxations, the points of both curves, and the searches for lower electronic states (120 atoms): 245 s on one H100.", "HISS relaxation of the perfect supercell, and band edges in the primitive cell, in our DFT code (120 atoms): 22 s on one H200.", "r²SCAN in our DFT code: both charges' relaxations, the points of both curves, and the searches for lower electronic states (120 atoms): 743 s on 32 vCPUs (AMD EPYC 9755).", "r²SCAN relaxation of the perfect supercell, and band edges in the primitive cell, in our DFT code (120 atoms): 14 s on 32 vCPUs (Intel Xeon)."]}